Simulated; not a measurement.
{"material": "amorphous Hf₄₁Al₃₉Si₂₀ oxynitride with 45% N", "family": "amorphous high-κ oxides", "design": {"base": "Hf", "second": "Si", "second_percent": 20, "third": "Al", "third_percent": 39, "fourth": null, "fourth_percent": 0, "nitrogen": 45}, "nominal_atomic_percent": {"Al": 15.77, "Hf": 16.58, "N": 26.81, "O": 32.76, "Si": 8.09}, "method": "One cell of this glass, which learned potentials quenched from the melt and DFT then relaxed. One cell's values scatter about the glass's. Springs kept the hot anions from pairing. So fast a quench leaves more disorder than a real glass has, and the composition may really crystallise or unmix. VASP then calculated the cells in r²SCAN+rVV10 at one k-point, without spin. A cell counts as relaxed if no force is over 0.15 eV/Å. A learned potential proposes how the ions follow a strain or a field, and directions in which it slides are pinned. That can leave one cell's modulus a fifth too high. The moduli are Voigt's averages, an upper bound. Neighbours are counted within 1.32 times the cation's usual distance to its three nearest anions, and their means are over the cations. The mean bond length averages each kind of bond's median. The formation energy is from the elements' crystals and molecules, whose runs had their own cutoff and k-meshes, with no correction. The electrons' responses are plain r²SCAN's. The spectrum is of independent electrons on a finer mesh, with the empty bands raised by HSE06's shift. Tauc's line is fitted where α is 30,000 to 200,000 per cm, and no gap is given where it ends well below the cells' lowest transitions. The index is at 633 nm, from ε∞ in a finite field, with that spectrum's dispersion.", "check_against_measurements": {"summary": "Against measurements on dense films and bulk glasses of oxides and oxynitrides, this method's mean error, and its root-mean-square error in a change, were: density 1% low and 5% (45 cases); Young's modulus 18% low and 21% (29 cases); index 1% high and 3% (34 cases); dielectric constant κ 3% low and 37% (76 cases); Tauc gap 13% low and 23% (31 cases, and 1 with no value). Over amorphous materials of all sorts, they were 1% high and 2% for 50 bond lengths, and 1% high and 13% for 53 coordination numbers. No formation energy or thermal conductivity was compared.", "properties": {"density": {"bar": "met", "least_change_taken_as_resolved": "12%"}, "Young's modulus": {"bar": "missed, with an error in a change of 21% (23% among films), against a bar of 11% and 64% for predicting no change", "least_change_taken_as_resolved": "26%"}, "refractive index": {"bar": "missed, with an error in a change of 4.1% among films, against a bar of 3.5% and 19% for predicting no change", "least_change_taken_as_resolved": "7%"}, "dielectric constant κ": {"bar": "missed, with an error in a change of 37% (45% among films), against a bar of 15% and 90% for predicting no change", "least_change_taken_as_resolved": "57%"}, "Tauc gap": {"bar": "missed, with an error in a change of 23%, against a bar of 9% and 39% for predicting no change", "least_change_taken_as_resolved": "26%"}, "mean bond length": {"bar": "missed, with an error in a change of 2.7% among films, against a bar of 2% and 22% for predicting no change", "least_change_taken_as_resolved": "4%"}, "mean coordination number": {"bar": "missed, with an error in a change of 13% (15% among films), against a bar of 10% and 69% for predicting no change", "least_change_taken_as_resolved": "17%"}}}, "atoms_in_the_cell": {"Al": 17, "Hf": 16, "N": 27, "O": 33, "Si": 8}, "density_g_per_cm3": 6.366, "youngs_modulus_gpa": 170.557, "mean_coordination": 5.024, "mean_bond_length_angstrom": 1.969, "formation_energy_ev_per_atom": -2.448, "bulk_modulus_gpa": 132.408, "shear_modulus_gpa": 66.348, "failures": [], "structure_from_the_learned_potential": {"cubic_cell_side_angstrom": 10.529, "positions_angstrom": {"Al": [[9.807, 10.501, 9.896], [6.093, 8.72, 6.351], [5.023, 0.192, 4.022], [9.003, 9.43, 2.311], [2.044, 7.826, 1.93], [8.051, 2.347, 0.208], [8.112, 10.527, 7.848], [5.87, 5.214, 3.684], [9.832, 8.086, 7.738], [10.262, 7.821, 0.01], [8.54, 2.546, 7.986], [4.793, 7.619, 2.966], [1.165, 1.676, 8.175], [6.55, 2.793, 6.022], [6.599, 4.339, 8.916], [3.702, 3.476, 8.575], [2.921, 5.382, 3.168]], "Hf": [[5.86, 1.024, 9.053], [4.463, 6.262, 0.073], [2.701, 0.169, 2.007], [1.52, 6.013, 8.057], [7.072, 7.58, 9.118], [2.223, 3.343, 0.532], [7.849, 5.838, 1.349], [1.468, 7.877, 5.114], [1.119, 0.761, 4.55], [4.251, 5.503, 6.351], [4.103, 2.71, 4.185], [1.257, 3.745, 6.002], [8.698, 5.459, 6.475], [3.516, 0.465, 6.522], [5.119, 3.003, 1.229], [10.294, 2.968, 2.471]], "N": [[3.911, 4.306, 10.427], [3.412, 1.952, 1.342], [2.74, 7.162, 6.576], [0.891, 0.179, 9.142], [6.494, 6.805, 2.738], [8.46, 2.098, 1.978], [6.483, 5.787, 10.097], [3.132, 0.873, 4.009], [0.748, 7.945, 8.948], [7.603, 3.969, 7.322], [8.388, 6.954, 7.715], [5.342, 7.339, 7.365], [5.728, 1.8, 2.975], [5.028, 1.689, 5.633], [4.796, 9.463, 2.582], [7.477, 8.674, 5.034], [1.853, 1.745, 6.425], [3.569, 6.792, 1.854], [3.28, 9.474, 8.236], [8.447, 1.127, 9.401], [1.549, 4.363, 2.192], [2.692, 4.488, 7.374], [1.401, 6.537, 3.564], [6.333, 2.78, 10.044], [9.497, 4.983, 2.256], [0.237, 5.536, 6.519], [10.323, 2.932, 8.032]], "O": [[10.082, 8.28, 5.896], [1.816, 9.771, 5.728], [0.673, 6.937, 1.185], [9.1, 0.008, 6.409], [4.291, 1.727, 8.166], [4.508, 6.462, 4.369], [3.334, 6.916, 9.102], [2.279, 9.155, 0.459], [6.569, 9.614, 7.926], [4.44, 4.364, 2.773], [5.111, 4.425, 7.927], [0.231, 2.708, 4.465], [5.448, 0.269, 0.277], [2.833, 4.324, 4.767], [1.84, 9.085, 3.175], [0.94, 1.13, 2.458], [9.669, 10.092, 3.905], [6.854, 4.119, 2.473], [8.627, 7.195, 0.065], [4.831, 9.59, 5.475], [7.401, 9.748, 1.751], [7.187, 1.506, 7.298], [8.668, 3.928, 9.963], [8.926, 7.741, 2.937], [0.683, 5.013, 9.676], [2.23, 2.63, 9.189], [8.955, 9.239, 8.811], [9.968, 9.451, 0.812], [7.728, 2.675, 4.657], [5.75, 8.27, 0.176], [0.152, 2.744, 0.333], [7.748, 5.968, 4.768], [5.565, 4.241, 5.191]], "Si": [[7.663, 7.362, 3.906], [1.889, 9.356, 9.298], [3.755, 7.906, 7.784], [9.001, 9.429, 5.255], [7.275, 2.543, 3.115], [5.889, 9.556, 1.232], [10.27, 3.715, 9.572], [0.485, 5.707, 2.366]]}}, "structure_relaxed_by_dft": {"cubic_cell_side_angstrom": 10.506, "positions_angstrom": {"Al": [[9.783, 10.481, 9.889], [6.068, 8.69, 6.334], [5.019, 0.199, 4.03], [8.993, 9.417, 2.309], [2.026, 7.818, 1.945], [8.042, 2.354, 0.202], [8.088, 0.007, 7.844], [5.899, 5.218, 3.69], [9.794, 8.092, 7.717], [10.243, 7.798, 0.009], [8.522, 2.555, 7.965], [4.776, 7.606, 2.963], [1.152, 1.68, 8.169], [6.529, 2.797, 6.009], [6.562, 4.332, 8.877], [3.679, 3.47, 8.557], [2.929, 5.378, 3.164]], "Hf": [[5.828, 1.01, 9.001], [4.453, 6.28, 0.079], [2.729, 0.175, 2.005], [1.501, 6.007, 8.048], [7.067, 7.578, 9.097], [2.229, 3.329, 0.549], [7.847, 5.779, 1.302], [1.476, 7.866, 5.102], [1.115, 0.746, 4.538], [4.221, 5.462, 6.321], [4.099, 2.71, 4.146], [1.236, 3.737, 5.99], [8.665, 5.465, 6.427], [3.491, 0.467, 6.498], [5.146, 3.022, 1.217], [10.28, 2.941, 2.469]], "N": [[3.92, 4.296, 10.4], [3.438, 1.968, 1.389], [2.735, 7.143, 6.566], [0.885, 0.18, 9.124], [6.474, 6.792, 2.679], [8.448, 2.07, 1.967], [6.461, 5.766, 10.057], [3.13, 0.858, 4.025], [0.739, 7.943, 8.918], [7.594, 3.984, 7.309], [8.355, 6.952, 7.667], [5.339, 7.311, 7.364], [5.728, 1.776, 2.971], [5.034, 1.68, 5.608], [4.781, 9.452, 2.578], [7.444, 8.651, 5.003], [1.82, 1.729, 6.419], [3.551, 6.788, 1.86], [3.296, 9.457, 8.228], [8.448, 1.142, 9.368], [1.548, 4.347, 2.209], [2.664, 4.478, 7.365], [1.403, 6.525, 3.556], [6.331, 2.77, 9.989], [9.476, 4.959, 2.261], [0.221, 5.519, 6.505], [10.3, 2.954, 8.026]], "O": [[10.057, 8.236, 5.871], [1.791, 9.747, 5.735], [0.667, 6.922, 1.188], [9.075, 10.471, 6.414], [4.253, 1.718, 8.137], [4.516, 6.458, 4.367], [3.313, 6.889, 9.083], [2.275, 9.138, 0.467], [6.542, 9.604, 7.91], [4.453, 4.373, 2.769], [5.096, 4.37, 7.872], [0.239, 2.696, 4.451], [5.45, 0.266, 0.258], [2.838, 4.323, 4.772], [1.838, 9.078, 3.189], [0.954, 1.126, 2.44], [9.655, 10.072, 3.903], [6.843, 4.095, 2.445], [8.617, 7.16, 0.055], [4.808, 9.556, 5.462], [7.388, 9.71, 1.747], [7.173, 1.517, 7.282], [8.658, 3.967, 10.0], [8.927, 7.728, 2.939], [0.704, 5.019, 9.683], [2.217, 2.628, 9.181], [8.905, 9.212, 8.82], [9.95, 9.424, 0.815], [7.727, 2.678, 4.649], [5.72, 8.243, 0.18], [0.158, 2.738, 0.339], [7.652, 5.946, 4.726], [5.552, 4.219, 5.164]], "Si": [[7.626, 7.353, 3.854], [1.892, 9.344, 9.276], [3.754, 7.883, 7.769], [8.976, 9.384, 5.238], [7.268, 2.512, 3.108], [5.87, 9.537, 1.233], [10.254, 3.728, 9.571], [0.481, 5.692, 2.37]]}}, "run_times": ["melt and quench on the learned potential PET-MAD-S 1.6 (with VASP's single points, to correct its pressure), 6 runs (99 to 101 atoms): 6,909 to 7,823 s each on 4 vCPUs (AMD EPYC).", "r²SCAN+rVV10 relaxation in VASP, 6 runs (99 to 101 atoms): 261 to 834 s each on 16 vCPUs (AMD EPYC, Intel Xeon).", "r²SCAN response to a field in VASP, 4 runs (99 atoms): 802 to 1,262 s each on 16 vCPUs (AMD EPYC, Intel Xeon).", "r²SCAN+rVV10 force constants in VASP, 4 runs (99 atoms): 453 to 677 s each on 16 vCPUs (AMD EPYC, Intel Xeon).", "r²SCAN+rVV10 elastic constants in VASP, 6 runs (99 to 101 atoms): 781 to 1,045 s each on 16 vCPUs (AMD EPYC, Intel Xeon).", "HSE06 levels in VASP, 4 runs (99 atoms): 161 to 222 s each on 16 vCPUs (AMD EPYC, Intel Xeon).", "r²SCAN optical spectrum in VASP, 4 runs (99 atoms): 442 to 803 s each on 16 vCPUs (AMD EPYC, Intel Xeon)."]}